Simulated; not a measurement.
{"material": "amorphous La₅₅Si₄₅ oxide", "nominal_atomic_percent": {"La": 20.18, "O": 63.3, "Si": 16.51}, "how_its_cells_were_made": "The learned potential PET-MAD-S 1.6 cooled 6 melts of about 99 atoms (starting temperature 3600 to 4100 K) at 80 to 91 K/ps, with its pressure corrected to DFT's, to 45% of their starting temperature, and then to 300 K in a few ps. VASP, in r²SCAN+rVV10 without spin, then relaxed each glass's atoms and volume at 0 K. Springs kept the hot anions from pairing. So fast a quench leaves more disorder than a real glass has, and the composition may really crystallise or unmix.", "cell": "Number 2 of 6. One cell's values scatter about the glass's.", "atoms_in_the_cell": {"La": 20, "O": 64, "Si": 17}, "structure": {"method": "A learned potential's quench, last relaxed in r²SCAN+rVV10 by our DFT code.", "cubic_cell_side_angstrom": 11.342, "positions_angstrom": {"La": [[3.99, 8.92, 4.04], [9.22, 0.12, 0.85], [0.17, 10.08, 4.79], [9.84, 2.76, 9.62], [4.99, 2.34, 3.87], [3.82, 10.59, 7.97], [2.35, 7.31, 7.07], [7.37, 10.48, 5.2], [0.3, 9.93, 9.58], [6.3, 7.39, 6.92], [6.48, 5.57, 10.75], [2.15, 4.69, 10.18], [2.81, 0.32, 0.87], [5.71, 9.24, 11.04], [5.61, 1.91, 9.87], [7.8, 3.75, 6.72], [9.51, 4.38, 2.53], [8.85, 7.97, 2.15], [0.99, 6.51, 3.59], [0.34, 2.93, 5.98]], "O": [[1.14, 0.99, 5.06], [7.55, 2.81, 8.86], [7.35, 2.97, 2.95], [5.39, 9.35, 5.99], [4.5, 11.12, 10.4], [9.39, 3.0, 4.54], [6.15, 5.04, 7.59], [1.52, 9.74, 0.59], [9.9, 6.31, 4.0], [8.74, 4.94, 10.97], [7.19, 1.74, 5.28], [6.29, 1.1, 1.39], [8.48, 0.65, 3.18], [7.56, 5.86, 2.23], [6.19, 3.44, 0.47], [6.41, 9.48, 8.58], [2.61, 10.37, 5.91], [9.58, 0.05, 5.43], [7.93, 7.87, 11.22], [0.84, 6.05, 8.38], [8.01, 6.12, 5.85], [3.78, 1.34, 5.42], [3.02, 7.33, 2.43], [4.73, 10.28, 1.6], [3.81, 1.61, 8.35], [6.18, 7.72, 3.59], [7.3, 9.98, 1.71], [2.92, 2.37, 2.47], [1.88, 0.26, 9.38], [10.34, 7.06, 6.62], [10.0, 1.79, 7.36], [2.3, 9.01, 8.54], [4.09, 6.56, 5.36], [10.42, 0.65, 10.33], [9.01, 9.2, 9.17], [8.9, 8.54, 4.91], [11.26, 11.06, 2.27], [3.67, 6.01, 0.04], [10.39, 6.22, 1.27], [2.78, 10.99, 3.45], [8.66, 2.46, 0.8], [5.46, 4.17, 5.13], [0.02, 8.55, 2.76], [10.28, 9.32, 0.56], [4.88, 5.44, 2.49], [3.56, 4.61, 6.95], [10.96, 10.55, 7.39], [4.56, 4.2, 9.47], [11.26, 4.55, 10.78], [5.72, 7.28, 1.04], [7.66, 6.87, 8.9], [2.75, 2.36, 10.68], [10.16, 7.0, 10.04], [0.73, 5.31, 5.91], [0.58, 3.75, 3.34], [4.36, 6.65, 8.39], [1.34, 2.83, 8.49], [5.77, 11.21, 3.7], [8.27, 11.12, 7.61], [10.12, 4.47, 7.5], [2.96, 4.22, 4.36], [1.62, 8.12, 4.98], [7.47, 11.15, 10.25], [2.34, 4.92, 1.89]], "Si": [[2.15, 3.68, 2.97], [0.22, 9.64, 1.55], [4.07, 4.94, 5.38], [11.12, 5.71, 7.2], [10.16, 5.71, 11.07], [8.69, 7.71, 9.8], [2.38, 1.78, 9.17], [7.15, 2.53, 1.35], [8.26, 1.94, 4.08], [3.57, 6.05, 1.63], [9.26, 7.0, 5.35], [4.64, 5.06, 8.11], [2.64, 0.34, 4.93], [6.09, 10.96, 2.16], [7.77, 10.29, 8.93], [6.1, 6.58, 2.47], [9.79, 0.23, 7.02]]}}, "density": {"method": "The volume that VASP's r²SCAN+rVV10 gave after the learned potential's quench.", "known_error": "It was 4% from the measured density (root mean square) in 45 oxide glasses and dense films.", "g_per_cm3": 4.87}, "thermal_conductivity": {"method": "Calculated by the harmonic theory of Allen and Feldman, in r²SCAN+rVV10 without spin, by our plane-wave PAW DFT code. That relaxed the cell's atoms again at its volume, to 0.003 eV/Å, and found its force constants by perturbation theory, at 500 eV and Γ. They were interpolated to 4×4×4 wavevectors, with the long-ranged forces of the Born charges. A mode's diffusivity sums its couplings to the others by the heat flux, and we gave that sum's delta function a Gaussian's standard deviation of 1.1 meV, which is four spacings of the lower half of the modes. The modes have Bose–Einstein statistics, and the structure is frozen at every temperature. Anharmonicity, the long free paths of sound waves, any electrons' heat and a film's interfaces are left out.", "known_error": "It usually reads low, and it failed its check on films. For about 55 bulk oxide glasses at room temperature, it gave a median 0.8 of the measured value, and 0.65 to 1.1 for eight in ten. About a quarter of those were measured as diffusivities, which we multiplied by our own heat capacities. For 19 oxide and nitride films the median was 0.8 too, but that range was 0.5 to 1.6, and it predicted the changes between one laboratory's films no better than assuming none. In–Zn and In–Ga–Zn oxides read 0.45 to 0.75, and no oxide of Hf or Zr could be checked. Other temperatures are nearly unchecked, and the cold values can be much lower still, as Si₃N₄'s was at 100 K.", "at_300_k_w_per_m_k": 0.586, "along_x_y_and_z_at_300_k_w_per_m_k": [0.563, 0.617, 0.578], "by_temperature_w_per_m_k": {"100 K": 0.333, "150 K": 0.435, "200 K": 0.503, "250 K": 0.551, "300 K": 0.586, "400 K": 0.632, "500 K": 0.659, "600 K": 0.676}}, "dielectric_response": {"method": "Perturbation theory in r²SCAN+rVV10 by our DFT code, on a shifted 2×2×2 mesh, with the ions' part from the harmonic modes at Γ. One soft mode can dominate that part in a cell.", "known_error": "These weren't themselves checked against measurements. In 356 oxide cells both constants were a median 2% above those of a method in VASP, whose static constant erred by about 25% against measured oxides. That one was 1.6 to 1.8 times too high for five of nine films with much La or Zr, and only 0.4 to 0.6 of the four highest measured constants, those of Nb₂O₅, SrTa₂O₆, LaLuO₃ and a bismuth borate.", "electronic_dielectric_constant": 3.41, "static_dielectric_constant": 17.8, "mean_born_charges_e": {"La": 4.05, "O": -2.09, "Si": 3.11}}, "run_times": ["r²SCAN+rVV10 relaxation, perturbation theory with a field and Allen–Feldman sums in our DFT code (101 atoms): 554 s on 16 vCPUs (AMD EPYC)."]}